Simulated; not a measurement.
{"material": "amorphous SiO₂/largely crystalline HfO₂ with an oxide layer of 50% Ga and 50% Zr", "family": "dipole layers between amorphous silica and largely crystalline hafnia", "design": {"dopant": "Zr", "codopant": "Ga", "share": 50}, "added_cations_1e14_per_cm2": {"Ga": 3.63, "Zr": 3.63}, "method": "Learned potentials made this structure. NEP89 quenched the two films, and PET-MAD relaxed them, and then, with every mass set to 25 u, melted the middle of the stack at 5000 K, held it at 3200 K for 4.5 ps, cooled it to 1400 K in 9 ps and then to 100 K, and relaxed it. r²SCAN at 500 eV (PAW, Γ point, dipole correction) then relaxed it for up to 12 steps, towards 0.12 eV/Å. Atoms tagged 0 stayed where the potentials put them, and those tagged 2 moved as one body. The undoped stacks' and crystalline oxides' values were calculated beforehand in the DFT code, with the same PAW files. A threshold shift is the vacuum step of a blank, which is the same stack with a layer of HfO₂, less this stack's.", "check_against_measurements": "This method missed its check: for six elements, differences between mean shifts were 0.32 V off, where 0.25 was allowed and predicting no change gives 0.44. That supports a large change's direction, and not its size. The other quantities are unchecked. No measured shift was compared for Ga. No measured shift was compared for Zr.", "limits": "There is no silicon channel, gate metal or fixed charge, and the layer was put at the interface by hand. The potentials have no explicit long-range electrostatics. PET-MAD's energies favour large dipoles more than r²SCAN's do, so it probably exaggerates differences between layers. The slab's free faces can set its gap. The melt's height is fixed by an assumed volume for each oxide, which the added thickness mostly repeats.", "note": "This is one small glass. Its step scatters from glass to glass by 0.6 to 1.2 V, depending on the layer, so only the mean of many is a prediction. A state's shares are as the DFT code divides it among the atoms, and another division would give other shares.", "zero_of_the_shifts": "The blank only adds HfO₂ to HfO₂, which should shift nothing, yet its vacuum step lies 0.26 ± 0.05 V from that of the stack with no layer, for an unknown cause. So the zero of these shifts is unsure by about that much, and those from the blank were mostly more negative than the measured ones.", "threshold_shift_of_all_cells_V": {"mean": 0.006, "standard_error": 0.062, "cells": 125, "mean_from_the_stack_with_no_layer": 0.278}, "r2SCAN": {"vacuum_step_hafnia_less_silica_eV": -0.528, "slab_gap_eV": 4.153, "highest_filled_state_shares": {"O": 0.94, "Si": 0.0, "Hf": 0.02, "Ga": 0.01, "Zr": 0.02}, "lowest_empty_state_shares": {"O": 0.53, "Si": 0.25, "Hf": 0.01, "Ga": 0.01, "Zr": 0.2}, "threshold_shift_V": -1.043, "largest_force_left_eV_per_angstrom": 0.238, "dopants": {"Ga": {"effective_coordination_number": 4.33, "oxygen_bond_angstrom": 1.888, "share_of_its_oxygens_on_Si": 0.29, "share_of_its_oxygens_on_Hf": 0.65}, "Zr": {"effective_coordination_number": 4.41, "oxygen_bond_angstrom": 2.026, "share_of_its_oxygens_on_Si": 0.59, "share_of_its_oxygens_on_Hf": 0.18}}, "Si_O_Si_bridges": 40, "oxygens_on_one_Si": 15, "O_O_bonds": 0}, "structure_from_the_learned_potentials": {"cell_angstrom": [10.5, 10.5, 29.0], "elements": "O Si Si O O Si Si O O Si O O O O O O Si Si O O O O O Si O O O O O Si O O Si Si Si O O O O O Si O Si O O Si O Si O O O O O O Si Si Si O Si O Si O O O O O Si Si Si O O O O O O O Hf O O Hf Hf O Hf O Hf O O Hf O O O Hf O O Hf O Hf O O Hf O O O O Hf O O O Hf Hf O O O Hf O Hf O Hf O O O Hf O Hf O Hf O O O Hf O O Hf O O Hf O Hf O O O Hf O O Ga O O Ga Zr O O O Ga O Ga O O Zr O O Zr O O Zr O O", "tags": "0111011010010010000011001111000001011000110100110100011000110100110110001221211212112121121222211112112222122112222121112112211212111221221121221111111111111111111111", "positions_angstrom": [[3.617, 1.126, 7.546], [1.338, 1.5, 10.94], [2.072, 3.71, 13.028], [7.972, 0.951, 10.381], [2.63, 7.328, 5.719], [5.772, 9.933, 14.993], [5.122, 9.72, 12.079], [6.095, 4.151, 5.956], [6.175, 9.623, 13.342], [1.507, 3.139, 6.342], [9.418, 0.23, 6.173], [1.263, 8.4, 12.878], [2.141, 4.634, 6.103], [0.182, 6.115, 6.165], [6.154, 2.898, 10.348], [10.441, 2.784, 6.009], [6.279, 2.517, 6.146], [1.749, 6.162, 6.495], [7.219, 9.412, 7.024], [8.988, 1.961, 8.096], [3.546, 9.556, 12.232], [5.292, 0.967, 14.934], [2.459, 2.173, 5.445], [8.832, 9.543, 7.125], [4.195, 8.041, 17.74], [2.113, 8.251, 10.279], [8.117, 8.235, 10.189], [5.59, 8.338, 11.355], [9.32, 8.074, 6.729], [2.61, 7.685, 8.814], [4.846, 8.746, 6.486], [6.202, 2.205, 7.745], [6.778, 5.261, 6.946], [7.373, 3.202, 13.912], [9.443, 6.507, 7.101], [10.492, 1.555, 10.059], [0.646, 10.329, 14.666], [1.699, 2.822, 7.937], [9.465, 6.393, 8.732], [7.808, 2.2, 5.694], [0.109, 9.065, 13.847], [5.591, 5.934, 10.892], [3.26, 8.761, 6.262], [8.832, 3.871, 13.808], [5.09, 1.649, 5.43], [9.194, 1.832, 6.471], [2.683, 1.696, 10.028], [2.077, 9.111, 11.688], [9.324, 9.931, 8.624], [9.281, 6.537, 11.603], [3.969, 6.852, 9.128], [2.619, 8.9, 7.74], [6.53, 4.688, 8.446], [1.305, 10.484, 11.447], [6.764, 1.648, 11.213], [3.077, 2.262, 8.573], [6.088, 8.315, 7.392], [6.265, 6.781, 6.902], [9.061, 6.996, 10.137], [1.317, 2.532, 12.17], [3.602, 1.123, 5.915], [7.239, 2.086, 12.701], [8.343, 5.433, 6.602], [1.749, 6.509, 8.102], [5.546, 0.562, 11.298], [7.469, 7.157, 13.801], [5.746, 3.326, 8.823], [9.208, 0.933, 9.326], [5.276, 7.284, 10.069], [5.972, 8.356, 9.025], [3.092, 10.142, 5.412], [4.138, 3.494, 8.673], [9.345, 0.435, 17.606], [0.286, 7.713, 21.564], [0.335, 9.464, 23.519], [10.092, 7.938, 14.881], [1.701, 9.462, 22.044], [4.189, 2.681, 19.37], [4.295, 6.468, 13.748], [6.95, 2.455, 22.063], [0.084, 7.709, 19.397], [5.538, 0.71, 21.574], [8.397, 2.284, 17.565], [6.678, 9.503, 19.848], [9.542, 4.206, 23.155], [1.606, 7.741, 18.114], [8.394, 9.46, 23.585], [0.219, 4.143, 19.375], [1.751, 4.168, 18.025], [8.061, 4.205, 21.776], [2.711, 4.806, 12.017], [6.95, 5.956, 22.062], [3.136, 9.46, 23.579], [8.396, 5.96, 23.584], [1.701, 2.461, 22.042], [6.88, 0.852, 18.005], [5.341, 7.659, 19.376], [9.94, 2.33, 16.041], [6.88, 4.073, 17.939], [6.953, 9.457, 22.058], [1.429, 9.519, 19.931], [2.867, 6.03, 16.423], [5.58, 2.456, 23.535], [5.534, 4.205, 21.576], [1.7, 5.962, 22.044], [2.816, 7.712, 21.76], [9.414, 2.371, 19.359], [8.064, 7.707, 21.771], [9.54, 7.708, 23.154], [5.522, 4.173, 19.526], [9.466, 5.932, 19.551], [5.536, 7.701, 21.576], [8.394, 2.455, 23.588], [9.542, 0.709, 23.153], [5.58, 5.954, 23.535], [2.866, 9.422, 18.401], [0.284, 4.211, 21.563], [5.413, 0.801, 19.441], [9.486, 4.195, 17.67], [7.295, 2.889, 15.581], [0.337, 2.461, 23.52], [2.768, 2.361, 17.962], [6.614, 2.457, 20.03], [4.283, 4.209, 23.157], [5.579, 9.458, 23.526], [9.972, 4.225, 15.354], [1.437, 5.922, 19.895], [2.818, 0.71, 21.758], [9.381, 9.434, 19.672], [4.283, 7.708, 23.157], [4.413, 3.236, 16.587], [4.189, 9.399, 19.87], [0.048, 0.645, 19.424], [2.814, 4.214, 21.76], [0.336, 5.96, 23.521], [7.925, 9.496, 18.212], [0.289, 0.715, 21.563], [4.284, 0.708, 23.155], [1.392, 0.57, 17.823], [1.45, 2.344, 19.81], [8.067, 0.708, 21.768], [8.085, 5.89, 18.137], [3.137, 2.461, 23.571], [3.137, 5.963, 23.576], [3.932, 2.166, 15.115], [5.974, 5.941, 16.176], [3.97, 0.612, 17.974], [2.555, 5.982, 18.228], [7.844, 8.243, 12.278], [6.863, 7.663, 18.014], [4.525, 8.986, 15.283], [3.539, 3.174, 13.616], [5.973, 4.125, 16.207], [6.728, 5.922, 19.891], [0.696, 0.953, 16.046], [7.136, 9.434, 15.825], [8.673, 5.734, 16.039], [4.643, 5.064, 12.569], [6.075, 4.154, 13.768], [9.279, 9.386, 12.918], [4.345, 7.008, 15.726], [2.307, 1.903, 15.938], [1.085, 4.227, 14.21], [8.297, 7.611, 15.533], [9.223, 7.804, 17.674], [4.235, 5.799, 19.154]]}, "structure_after_r2SCAN": {"cell_angstrom": [10.5, 10.5, 29.0], "elements": "O Si Si O O Si Si O O Si O O O O O O Si Si O O O O O Si O O O O O Si O O Si Si Si O O O O O Si O Si O O Si O Si O O O O O O Si Si Si O Si O Si O O O O O Si Si Si O O O O O O O Hf O O Hf Hf O Hf O Hf O O Hf O O O Hf O O Hf O Hf O O Hf O O O O Hf O O O Hf Hf O O O Hf O Hf O Hf O O O Hf O Hf O Hf O O O Hf O O Hf O O Hf O Hf O O O Hf O O Ga O O Ga Zr O O O Ga O Ga O O Zr O O Zr O O Zr O O", "tags": "0111011010010010000011001111000001011000110100110100011000110100110110001221211212112121121222211112112222122112222121112112211212111221221121221111111111111111111111", "positions_angstrom": [[3.617, 1.126, 7.546], [1.334, 1.413, 10.912], [2.271, 3.625, 12.863], [7.882, 0.87, 10.249], [2.63, 7.328, 5.719], [5.746, 9.744, 14.866], [5.029, 9.626, 11.995], [6.095, 4.151, 5.956], [6.12, 9.488, 13.209], [1.507, 3.139, 6.342], [9.418, 0.23, 6.173], [1.146, 8.209, 12.775], [2.141, 4.634, 6.103], [0.182, 6.115, 6.165], [6.113, 2.857, 10.354], [10.441, 2.784, 6.009], [6.279, 2.517, 6.146], [1.749, 6.162, 6.495], [7.219, 9.412, 7.024], [8.988, 1.961, 8.096], [3.466, 9.486, 12.241], [5.445, 0.812, 14.796], [2.459, 2.173, 5.445], [8.832, 9.543, 7.125], [4.784, 7.655, 17.466], [2.076, 8.215, 10.254], [8.096, 8.153, 10.208], [5.456, 8.236, 11.3], [9.32, 8.074, 6.729], [2.61, 7.685, 8.814], [4.846, 8.746, 6.486], [6.202, 2.205, 7.745], [6.778, 5.261, 6.946], [7.596, 2.974, 13.752], [9.443, 6.507, 7.101], [10.455, 1.528, 10.084], [0.772, 10.027, 14.573], [1.699, 2.822, 7.937], [9.465, 6.393, 8.732], [7.808, 2.2, 5.694], [-0.003, 8.892, 13.765], [5.726, 5.852, 10.738], [3.26, 8.761, 6.262], [9.06, 3.614, 13.549], [5.09, 1.649, 5.43], [9.194, 1.832, 6.471], [2.669, 1.616, 9.986], [2.001, 9.017, 11.687], [9.324, 9.931, 8.624], [9.32, 6.462, 11.614], [3.969, 6.852, 9.128], [2.619, 8.9, 7.74], [6.53, 4.688, 8.446], [1.264, 10.406, 11.423], [6.707, 1.529, 11.126], [3.077, 2.262, 8.573], [6.088, 8.315, 7.392], [6.265, 6.781, 6.902], [9.062, 6.918, 10.165], [1.405, 2.458, 12.122], [3.602, 1.123, 5.915], [7.299, 1.868, 12.58], [8.343, 5.433, 6.602], [1.749, 6.509, 8.102], [5.466, 0.471, 11.21], [7.29, 6.901, 13.505], [5.746, 3.326, 8.823], [9.193, 0.919, 9.313], [5.298, 7.222, 10.017], [5.972, 8.356, 9.025], [3.092, 10.142, 5.412], [4.138, 3.494, 8.673], [9.922, 0.091, 17.338], [0.908, 7.329, 21.296], [0.957, 9.08, 23.251], [9.724, 7.846, 14.72], [2.323, 9.078, 21.776], [4.791, 2.292, 19.127], [4.462, 6.303, 13.492], [7.572, 2.071, 21.795], [0.74, 7.332, 19.19], [6.16, 0.326, 21.306], [8.83, 1.961, 17.396], [7.308, 9.059, 19.574], [10.163, 3.822, 22.887], [2.216, 7.38, 17.856], [9.015, 9.076, 23.316], [0.773, 3.784, 19.148], [2.297, 3.81, 17.833], [8.683, 3.821, 21.508], [2.934, 4.658, 11.806], [7.571, 5.572, 21.794], [3.758, 9.076, 23.311], [9.017, 5.576, 23.316], [2.322, 2.077, 21.774], [7.463, 0.426, 17.752], [5.951, 7.301, 19.073], [10.229, 2.047, 15.81], [7.337, 3.819, 17.638], [7.575, 9.073, 21.79], [2.061, 9.148, 19.667], [3.26, 5.639, 16.163], [6.201, 2.072, 23.267], [6.156, 3.821, 21.308], [2.321, 5.578, 21.776], [3.438, 7.329, 21.492], [10.025, 2.019, 19.07], [8.686, 7.323, 21.503], [10.162, 7.324, 22.886], [6.076, 3.81, 19.263], [10.105, 5.516, 19.438], [6.157, 7.317, 21.308], [9.016, 2.071, 23.32], [10.164, 0.325, 22.885], [6.202, 5.57, 23.267], [3.458, 9.07, 18.099], [0.906, 3.827, 21.295], [5.99, 0.432, 19.16], [9.982, 3.923, 17.451], [7.624, 2.629, 15.384], [0.959, 2.078, 23.252], [3.294, 1.998, 17.747], [7.262, 2.103, 19.703], [4.905, 3.826, 22.888], [6.201, 9.074, 23.257], [10.198, 3.948, 15.127], [2.065, 5.573, 19.653], [3.44, 0.326, 21.49], [10.003, 9.12, 19.484], [4.905, 7.325, 22.888], [4.758, 3.04, 16.397], [4.817, 9.037, 19.554], [0.667, 0.292, 19.197], [3.436, 3.83, 21.492], [0.958, 5.576, 23.253], [8.622, 9.087, 18.027], [0.911, 0.331, 21.294], [4.906, 0.324, 22.887], [1.957, 0.185, 17.591], [2.057, 1.953, 19.572], [8.688, 0.324, 21.5], [8.744, 5.555, 17.991], [3.759, 2.077, 23.303], [3.759, 5.579, 23.308], [4.146, 2.064, 14.904], [6.231, 5.764, 15.805], [4.544, 0.278, 17.699], [3.12, 5.593, 17.993], [7.794, 8.252, 12.252], [7.449, 7.298, 17.602], [4.406, 8.893, 15.166], [3.739, 3.052, 13.416], [6.322, 3.928, 15.973], [7.331, 5.595, 19.615], [0.989, 0.647, 15.932], [7.059, 9.053, 15.551], [8.954, 5.437, 15.835], [4.87, 4.867, 12.383], [6.297, 3.958, 13.694], [9.286, 9.395, 12.757], [4.535, 6.825, 15.445], [2.581, 1.677, 15.76], [1.339, 4.177, 14.069], [7.95, 7.113, 15.339], [9.838, 7.36, 17.684], [4.824, 5.432, 18.87]]}, "run_times": ["melt and quench of 2 cells with the learned potential PET-MAD, 64 runs (166 atoms): 2,154 to 4,766 s each on 4 vCPUs (AMD EPYC, Intel Xeon).", "r²SCAN relaxation, 128 runs (166 atoms): 99 to 749 s each on 16 vCPUs (AMD EPYC, Intel Xeon).", "HSE06 single point, 4 runs (166 atoms): 464 to 892 s each on 16 vCPUs (AMD EPYC, Intel Xeon)."]}